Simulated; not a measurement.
{"formula": "ScZrAg", "space_group": "Cmcm", "property": "plasma frequency and Fermi velocity", "method": {"name": "r²SCAN", "program": "The DFT code and BoltzTraP2 26.3.1", "known_error": "In our tests on 28 metals, its plasma frequencies missed the measured ones by 13% in the median and were mostly too high, most of all in the magnets Fe and FeSn, at 1.7 and 2.6 times the measured."}, "notes": ["BoltzTraP2 interpolated the bands from 1900 irreducible k-points. The sums over the Fermi surface are at 300 K, without spin–orbit coupling. The plasma frequency is Drude's, unscreened. All electrons are taken to have one mean free path λ, which isn't calculated. Correlations that make electrons heavier are left out."], "values": {"plasma_frequency_eV": 3.24, "rms_fermi_velocity_1e5_m_per_s": 3.01, "resistivity_times_mean_free_path_1e-16_ohm_m2": 15.6, "lowest_plasma_frequency_eV": 2.53, "highest_plasma_frequency_eV": 3.64, "resistivity_times_mean_free_path_along_best_axis_1e-16_ohm_m2": 12.1, "resistivity_times_mean_free_path_along_worst_axis_1e-16_ohm_m2": 22.1}, "structure": {"cell": {"a": 3.253, "b": 15.808, "c": 4.917}, "sites": [["Sc", "4c", 0, 0.0954, 0.25], ["Zr", "4c", 0, 0.776, 0.25], ["Ag", "4c", 0, 0.4393, 0.25]], "relaxed_in": "r²SCAN", "starting_structure": "a calculated one from the Alexandria database"}, "ground_state": {"method": "r²SCAN", "program": "dft", "energy_above_hull_meV_per_atom": 46, "magnetic_order": "none"}, "notes_on_the_results": {"notes": ["The plasma frequency is 3.64 eV along c, 3.44 along a and 2.53 along b, with a root mean square of 3.24. On their own k-mesh, these sums have 0.93 states per eV and atom at the Fermi level.", "The resistivity times λ is 12.1 × 10⁻¹⁶ Ω m² along c, 15.6 along a and 22.1 along b, with a harmonic mean of 15.6."]}, "run_times": {"this_property": ["r²SCAN single point with band energies (6 atoms, 360 k-points, bands at 108 k-points): 16 s on 4 vCPUs (AMD EPYC).", "r²SCAN single point with band energies, 6 runs (6 atoms, 360 k-points): from 8 s (bands at 275 k-points) to 19 s (bands at 1,900 k-points) on 16 vCPUs (AMD EPYC), summing to 71 s.", "BoltzTraP2, band interpolation and Boltzmann transport, 4 runs (6 atoms, 4 bands): from 4 s (108 irreducible k-points) to 26 s (1,900 irreducible k-points) on 4 vCPUs (AMD EPYC), summing to 42 s.", "Together these used 23 vCPU-minutes."]}}